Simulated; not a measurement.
{"formula": "Cu2Ga2SeS3", "space_group": "C2", "property": "point defect", "of": {"defect": "Se on S's site", "site": ["S", "4c", 0.2498, 0.2355, 0.2522]}, "method": {"name": "r²SCAN supercell at one k-point, searched from several starting structures in PBEsol, corrected for its size, and set against HSE06's band edges", "program": "VASP 6.6.1, with our DFT code for the band edges and the permittivity, and pydefect 0.10.1 for the correction", "known_error": "This sort of defect wasn't checked systematically, but donors' levels deeper than 0.1 eV were 0.4 eV from measured ones on average, and anion vacancies' 0.6 eV; formation energies were 0.5 eV off for Schottky and Frenkel pairs, nearly all in halides, and a like calculation of neutral oxygen vacancies was 0.8 eV off."}, "notes": ["An electron that might trap itself beside it wasn't sought. Only the nearest neighbours are listed, so longer bonds may be left out.", "The remaining notes are on the crystal's structure and ground state.", "r²SCAN puts Cu's and Ag's filled d levels too high, so such a compound's gap is typically 0.6 to 1.1 eV too narrow, and can close."], "caution": "Some of these results are doubtful; see the notes after them.", "values": {"host_band_gap_eV": 1.93, "stable_charges": [0], "transition_levels": [], "formation_energy_with_fermi_level_at_valence_band_top_eV": {"0": 0.03}, "formation_energy_with_fermi_level_in_mid_gap_eV": 0.03, "growth_for_these_energies": {"favours_the_defect": "most", "chemical_potentials_from_elements_at_0_K_eV": {"Se": 0.0, "S": -0.28}, "in_equilibrium_with": ["solid CuGaS₂ from the Materials Project", "solid CuGaSe₂ from the Materials Project"]}}, "structure": {"cell": {"a": 11.926, "b": 5.38, "c": 5.397, "beta": 116.67}, "sites": [["Cu", "4c", 0.1324, 0, 0.8679], ["Ga", "4c", 0.1267, 0.4804, 0.3825], ["Se", "2a", 0, 0.7444, 0], ["S", "2b", 0, 0.2353, 0.5], ["S", "4c", 0.2498, 0.2355, 0.2522]], "relaxed_in": "r²SCAN", "starting_structure": "a calculated one from the Open Quantum Materials Database"}, "ground_state": {"method": "r²SCAN", "program": "our DFT code", "energy_above_hull_meV_per_atom": 5, "magnetic_order": "none"}, "notes_on_the_results": {"notes": ["Charges from +2 to −2 were calculated, in a supercell of 48 atoms whose images lie 10.0 Å apart. There, at one mean-value k-point, away from Γ, VASP relaxed 16 defect structures with PBEsol, and then, with r²SCAN, the best at each charge that the defect held. A relaxation stops, often at its first step in the second functional, once it is predicted to gain under 4 meV more in the first or 8 meV in the second, and that gain is counted. One that runs out of steps may have up to 50 meV left. The size correction (after Kumagai and Oba) uses a static permittivity of 9.9 to 10.7 by axis. Of two sites it is on the one that is lowest at a charge of 0, by 0.03 eV in PBEsol. Its other charges were started only there, and on another site its levels may differ.", "Aligned by the mean electrostatic potential, HSE06's valence-band top lies 0.67 eV below r²SCAN's, and its conduction-band bottom 0.19 eV above r²SCAN's, whose gap is 1.07 eV with the supercell's settings. Unless it is said below, a deep level stays put while those edges move, so its depth changes by that edge's shift.", "The defect is neutral at every Fermi level, with no level in the gap.", "At a charge of 0, it has 2 Ga at 2.40 Å and 2 Cu at 2.41 Å, where S had 2 Cu at 2.29 Å and 2 Ga at 2.31 Å.", "These energies put the crystal 5 meV per atom above its competing phases of other formulas, which is within the functional's error, so it is taken as level with them, which narrows the chemical potentials' range or fixes them.", "With the Fermi level at the valence-band top, the formation energy is 5.38 eV at a charge of −2. By these runs that charge is never stable, and in a larger cell the defect may not keep it."]}, "run_times": {"this_property": ["Our DFT code, r²SCAN single point (8 atoms, 60 k-points): 6 s on 4 vCPUs (AMD EPYC).", "Our DFT code, HSE06 single point (8 atoms, 5×5×5 k-mesh): 72 s on 16 vCPUs (AMD EPYC).", "Our DFT code, r²SCAN single point with band energies (8 atoms, 128 k-points, bands at 4 k-points): 9 s on 4 vCPUs (AMD EPYC).", "Our DFT code, r²SCAN DFPT Γ-point phonons, permittivity and Born charges with their ground state (8 atoms, 128 k-points, 432-point k-mesh for the density and further k-points of its own for the field's response): 2.0 min on 16 vCPUs (AMD EPYC).", "pydefect, finite-size charge corrections, 13 runs: 2 to 3 s each on 4 vCPUs (AMD EPYC), summing to 27 s.", "Its runs, timed or not, include those on the perfect crystal, and any on an element, but not those behind its hull of competing phases."]}}